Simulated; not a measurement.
{"formula": "Li4FeIrO6", "space_group": "C2", "property": "magnetic ordering temperature, exchange couplings and magnons", "method": {"name": "r²SCAN+U (U = 2.5 eV on Fe) fit to collinear orders' energies, with a classical Monte Carlo", "program": "The DFT code and UppASD 6.0.2", "known_error": "On oxides and fluorides with a U it was mostly too low, and came within a quarter of the measured ordering temperature for 7 of 9 in our first test but only 1 of 11 in a second, where it gave 0.1 to 2 times the measured one, and it was far too high for a ferromagnetic iodide."}, "notes": ["These values belong to the calculated collinear order, which may well not be the real one, and another order would have others.", "The couplings are from the energies of collinear orders, with the relaxed crystal held. 25 runs were made, in cells of up to 24 atoms. The k-meshes have 90 to 192 points.", "The Curie–Weiss temperature is much rougher than an ordering temperature, and can have the wrong sign where couplings compete.", "A coupling's neighbours are the number of such pairs that an atom of its first site has, on average.", "With a U the couplings and magnons may still be too strong. Classical spins order too low, which can hide that in the temperature.", "The values leave out spin–orbit coupling.", "The remaining notes are on the crystal's structure and ground state.", "The ground state's two gaps alone don't show whether spin–orbit coupling has inverted the bands.", "With spin–orbit coupling a gap in r²SCAN+U is usually too narrow, unless the bands are inverted, so it needn't be nearer the real one than the gap without.", "The magnetic orders were compared without spin–orbit coupling, which is strong on Ir, and can change which is lowest.", "r²SCAN+U can choose the wrong magnetic order, or give one to a crystal that really has none."], "caution": "Some of these results are doubtful; see the notes after them.", "values": {"neel_temperature_K": null, "mean_field_temperature_K": null, "curie_weiss_temperature_K": -72, "model_keeps_the_order": null, "magnon_bandwidth_meV": null, "mean_spins_with_what_they_induce_μB": {"Fe": 5.0, "Ir": 2.0}, "chief_couplings": [{"pair": "Fe–Ir", "distance_Å": 2.91, "neighbours": 1, "spins": "opposed", "J_meV": 11.4}, {"pair": "Fe–Ir", "distance_Å": 2.96, "neighbours": 2, "spins": "opposed", "J_meV": -18.0}, {"pair": "Fe–Ir", "distance_Å": 5.09, "neighbours": 2, "spins": "parallel", "J_meV": -0.7}, {"pair": "Fe–Ir", "distance_Å": 5.86, "neighbours": 2, "spins": "opposed", "J_meV": -1.4}, {"pair": "Ir–Ir", "distance_Å": 5.07, "neighbours": 2, "spins": "opposed", "J_meV": -2.9}, {"pair": "Ir–Ir", "distance_Å": 5.09, "neighbours": 2, "spins": "parallel", "J_meV": -2.3}, {"pair": "Ir–Ir", "distance_Å": 5.11, "neighbours": 4, "spins": "parallel", "J_meV": 4.6}]}, "structure": {"cell": {"a": 5.089, "b": 8.855, "c": 5.065, "beta": 109.37}, "sites": [["Li", "2a", 0, 0, 0], ["Li", "2a", 0, 0.3185, 0], ["Li", "2a", 0, 0.6658, 0], ["Li", "2b", 0, 0.1655, 0.5], ["Fe", "2b", 0, 0.8253, 0.5], ["Ir", "2b", 0, 0.4963, 0.5], ["O", "4c", 0.2304, 0.6606, 0.7384], ["O", "4c", 0.2405, 0.4895, 0.2737], ["O", "4c", 0.2487, 0.3373, 0.7336]], "relaxed_in": "r²SCAN+U (U = 2.5 eV on Fe)", "starting_structure": "a calculated one from the Open Quantum Materials Database"}, "ground_state": {"method": "r²SCAN+U", "program": "dft", "energy_above_hull_meV_per_atom": 18, "magnetic_order": "antiferromagnetic"}, "notes_on_the_results": {"notes": ["Some of its fitted couplings may be false, so none of these values can be relied on.", "They are fitted to E = −Σ J e·e over pairs of unit vectors, so a positive J favours parallel spins. There are 16 couplings, out to 6.6 Å, which take in those of longer bonds. Of the couplings, 9 are too small to tell from none, and taken as none. The fit has no separate term for 2 bonds within that reach, the shortest at 5.94 Å, so their couplings are either missing or taken in by others. The fit misses the energies by 0.49 meV per spin, where those energies span 48 meV per spin. So large a misfit could hide weak couplings that matter, so the results are rough.", "All of one atom's couplings add up to: Fe +25.8, Ir +45.6 meV. In such a sum each counts as positive where it favours this order. In the model, parallel spins lie 30 meV per spin above this order, with the structure held.", "Cooled in UppASD, the model ends in a spiral or canted state, 0.31 meV per spin below this order. That gain is 1.7% of the cooled state's energy. In that state the Fe–Ir pairs at 2.91 Å that are opposed in this order have a mean cosine of −0.14, and the Ir–Ir pairs at 5.11 Å that are parallel in this order have a mean cosine of +0.38. The gain is under twice what the fit misses its own energies by, so it doesn't show which state is really lower.", "In a classical Monte Carlo (UppASD) the cooled state orders at 42 K, against 145 K in mean field. Since that state isn't the collinear order that was calculated, neither of its temperatures is given as a value.", "The fit has strong couplings of opposite signs at about 5.1 Å. They may stand in for a longer bond that it lacks, in which case its ordering temperature and magnons may be far off.", "With the same couplings, quantum spins that all had one S would have mean-field and Curie–Weiss temperatures (S + 1)/S times as large as these classical ones. But the model's moments differ in size, and if the real spins do too, no such factor holds.", "The remaining notes are on the crystal's structure and ground state.", "The crystal has moments on Ir, which has no U, and in our tests on such compounds so narrow a gap in r²SCAN+U was typically a seventh of HSE06's."]}, "run_times": {"this_property": ["r²SCAN+U single point, 23 runs (24 atoms, spin-polarised): from 7 s (90 k-points) to 50 s (96 k-points) on 16 vCPUs, summing to 9.6 min.", "r²SCAN+U single point, 2 runs (12 atoms, 192 k-points, spin-polarised): 15 to 39 s each on 4 vCPUs.", "UppASD, classical Heisenberg Monte Carlo temperature scan with the model's ground state (4 spins and 22 couplings per cell, supercells of some thousands of spins): 47 s on 16 vCPUs (AMD EPYC).", "Together these used 2.8 vCPU-hours."]}}